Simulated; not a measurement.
{"material": "amorphous Si₆₀C₄₀ at 2.468 g/cm³", "family": "covalent amorphous films", "design": {"base": "C", "second": "Si", "second_percent": 60, "third": null, "third_percent": 0, "fourth": null, "fourth_percent": 0, "packing": 98}, "nominal_atomic_percent": {"C": 40.0, "Si": 60.0}, "method": "One cell of this glass, which learned potentials quenched from the melt and DFT then relaxed. One cell's values scatter about the glass's. Springs hindered gas molecules from forming while it was hot, and where there is Si they also hinder any O from bonding to C or H. The density is an input. So fast a quench leaves far more dangling bonds than a real film has, and the composition may really crystallise or unmix. VASP then calculated the cells in r²SCAN+rVV10 at one k-point, without spin. A cell counts as relaxed if no force is over 0.15 eV/Å. A learned potential proposes how the ions follow a strain or a field, and directions in which it slides are pinned. That can leave one cell's modulus a fifth too high. The moduli are Voigt's averages, an upper bound. Neighbours are counted within 0.4 Å of the sum of their covalent radii but not across four-membered rings, and their means are over the atoms other than hydrogen. The mean bond length averages each kind of bond's median, and leaves out bonds to hydrogen. The formation energy is from the elements' crystals and molecules, whose runs had their own cutoff and k-meshes, with no correction. The electrons' responses are plain r²SCAN's. The spectrum is of independent electrons on a finer mesh, with the empty bands raised by HSE06's shift. The index is at 633 nm, from ε∞ in a finite field, with that spectrum's dispersion. A defect's absorption can pull a cell's index below √ε∞.", "check_against_measurements": {"summary": "Against measurements on deposited films, at their measured densities, this method's mean error, and its root-mean-square error in a change, were: Young's modulus 15% high and 31% (9 cases, and 4 with no value); index 31% high and 76% (10 cases, and 7 with no value); dielectric constant κ 4% low and 23% (13 cases, and 1 with no value). Over amorphous materials of all sorts, they were 1% high and 2% for 50 bond lengths, and 1% high and 13% for 53 coordination numbers. The index did no better than predicting no change. No formation energy or thermal conductivity was compared.", "properties": {"Young's modulus": {"bar": "missed, with an error in a change of 31%, against a bar of 22% and 143% for predicting no change", "least_change_taken_as_resolved": "37%"}, "dielectric constant κ": {"bar": "missed, with an error in a change of 23%, against a bar of 15% and 40% for predicting no change", "least_change_taken_as_resolved": "27%"}, "mean bond length": {"bar": "missed, with an error in a change of 2.7% among films, against a bar of 2% and 22% for predicting no change", "least_change_taken_as_resolved": "4%"}, "mean coordination number": {"bar": "missed, with an error in a change of 13% (15% among films), against a bar of 10% and 69% for predicting no change", "least_change_taken_as_resolved": "17%"}}, "failed": {"refractive index": "an error in a change of 76%, against a bar of 3.5% and 18% for predicting no change"}}, "atoms_in_the_cell": {"C": 40, "Si": 60}, "density_g_per_cm3": 2.468, "youngs_modulus_gpa": 182.377, "mean_coordination": 3.86, "mean_bond_length_angstrom": 2.008, "formation_energy_ev_per_atom": 0.29, "pressure_gpa": -6.838, "bulk_modulus_gpa": 92.382, "shear_modulus_gpa": 77.874, "hse06_gap_between_levels_at_gamma_ev": 0.256, "failures": ["It gave no response to a field. Its gap in r²SCAN is under 0.25 eV, which is too narrow for a finite field."], "structure_from_the_learned_potential": {"cubic_cell_side_angstrom": 11.337, "positions_angstrom": {"C": [[0.071, 1.801, 11.289], [3.46, 1.804, 3.935], [10.571, 4.401, 8.853], [8.988, 7.5, 6.181], [2.478, 1.359, 1.34], [6.967, 1.551, 7.742], [0.632, 8.02, 5.073], [0.264, 10.174, 7.488], [8.512, 1.834, 0.914], [9.211, 1.09, 3.847], [7.238, 3.04, 3.231], [8.077, 3.464, 9.715], [6.823, 5.888, 4.669], [4.411, 10.431, 2.698], [9.449, 9.024, 3.499], [7.312, 11.102, 2.557], [6.642, 8.974, 4.787], [5.427, 1.751, 1.167], [4.051, 7.567, 4.007], [5.55, 3.297, 5.662], [0.557, 6.58, 10.773], [1.452, 5.922, 0.521], [6.873, 4.59, 0.607], [1.361, 0.668, 2.303], [10.43, 6.611, 2.527], [8.315, 6.797, 9.28], [10.139, 4.237, 0.736], [2.256, 2.957, 1.509], [10.198, 5.127, 5.398], [1.55, 8.731, 2.329], [10.031, 1.92, 7.109], [8.845, 10.647, 6.169], [0.43, 0.475, 5.37], [4.768, 4.464, 2.849], [11.19, 7.113, 7.888], [10.459, 3.592, 2.238], [2.541, 10.245, 4.872], [6.121, 0.513, 4.976], [10.261, 10.641, 1.296], [8.17, 4.477, 7.105]], "Si": [[6.093, 4.27, 4.26], [5.735, 0.654, 8.931], [9.002, 11.164, 9.65], [8.904, 7.712, 2.085], [6.269, 3.989, 10.201], [4.074, 0.835, 2.208], [2.471, 7.095, 5.204], [6.975, 0.632, 0.973], [0.896, 8.636, 8.363], [8.458, 3.576, 0.173], [9.909, 0.779, 0.198], [11.19, 3.514, 10.551], [6.027, 3.455, 1.844], [9.155, 10.756, 2.809], [0.501, 5.75, 8.998], [9.692, 9.166, 0.242], [5.234, 7.395, 8.22], [8.587, 1.884, 8.573], [0.505, 2.307, 1.747], [4.699, 1.722, 5.383], [1.805, 5.304, 3.83], [4.489, 6.331, 2.409], [5.855, 9.285, 6.541], [7.32, 1.242, 3.812], [8.517, 8.987, 5.15], [0.862, 9.925, 5.685], [5.011, 2.087, 10.69], [10.791, 6.904, 6.059], [6.714, 6.499, 1.002], [8.691, 5.013, 8.877], [0.817, 10.341, 1.373], [8.324, 5.787, 5.73], [6.886, 7.667, 10.086], [9.91, 0.802, 5.5], [3.023, 8.006, 7.456], [2.218, 6.868, 1.895], [1.655, 0.793, 10.984], [2.015, 4.199, 0.027], [2.666, 4.244, 9.069], [3.203, 9.27, 3.397], [9.325, 7.723, 8.056], [11.262, 8.163, 3.346], [3.887, 0.724, 7.472], [6.566, 3.388, 7.114], [8.984, 2.523, 2.65], [7.092, 0.058, 6.52], [0.394, 8.462, 10.649], [3.157, 3.513, 3.129], [10.916, 5.884, 0.885], [5.011, 4.943, 8.438], [5.848, 7.366, 4.529], [3.612, 10.02, 6.401], [6.92, 10.349, 10.346], [10.833, 5.022, 3.59], [9.999, 3.822, 6.968], [1.938, 0.613, 4.16], [0.42, 0.848, 7.287], [9.714, 10.032, 7.761], [2.191, 1.744, 8.726], [5.976, 10.395, 3.654]]}}, "structure_relaxed_by_dft": {"cubic_cell_side_angstrom": 11.337, "positions_angstrom": {"C": [[0.058, 1.775, 11.287], [3.472, 1.82, 3.933], [10.566, 4.377, 8.842], [8.986, 7.505, 6.185], [2.488, 1.349, 1.336], [6.986, 1.543, 7.747], [0.64, 8.032, 5.074], [0.268, 10.189, 7.492], [8.489, 1.828, 0.911], [9.195, 1.089, 3.846], [7.226, 3.032, 3.228], [8.085, 3.444, 9.716], [6.834, 5.893, 4.682], [4.411, 10.422, 2.667], [9.445, 9.011, 3.484], [7.294, 11.093, 2.547], [6.644, 8.98, 4.783], [5.4, 1.783, 1.148], [4.056, 7.564, 4.016], [5.616, 3.274, 5.665], [0.541, 6.551, 10.758], [1.429, 5.904, 0.54], [6.873, 4.617, 0.59], [1.359, 0.689, 2.332], [10.439, 6.6, 2.531], [8.319, 6.797, 9.298], [10.139, 4.205, 0.74], [2.263, 2.964, 1.511], [10.212, 5.128, 5.42], [1.559, 8.741, 2.341], [10.038, 1.922, 7.11], [8.868, 10.647, 6.163], [0.438, 0.505, 5.369], [4.778, 4.486, 2.851], [11.189, 7.132, 7.901], [10.452, 3.578, 2.238], [2.539, 10.259, 4.878], [6.11, 0.509, 4.987], [10.258, 10.644, 1.3], [8.186, 4.48, 7.112]], "Si": [[6.112, 4.289, 4.233], [5.701, 0.674, 8.906], [8.977, 11.148, 9.635], [8.895, 7.677, 2.102], [6.281, 4.013, 10.184], [4.062, 0.843, 2.225], [2.456, 7.098, 5.204], [6.965, 0.635, 0.964], [0.924, 8.65, 8.371], [8.455, 3.581, 0.176], [9.887, 0.77, 0.191], [11.189, 3.488, 10.542], [6.008, 3.472, 1.834], [9.145, 10.756, 2.807], [0.45, 5.755, 9.008], [9.749, 9.125, 0.28], [5.255, 7.401, 8.181], [8.613, 1.889, 8.579], [0.504, 2.312, 1.756], [4.679, 1.704, 5.391], [1.8, 5.326, 3.807], [4.492, 6.363, 2.388], [5.848, 9.326, 6.524], [7.304, 1.224, 3.799], [8.524, 8.982, 5.141], [0.853, 9.941, 5.677], [5.012, 2.129, 10.669], [10.794, 6.918, 6.066], [6.711, 6.537, 1.027], [8.692, 5.01, 8.887], [0.82, 10.378, 1.41], [8.352, 5.789, 5.736], [6.864, 7.638, 10.097], [9.907, 0.813, 5.498], [3.017, 7.986, 7.446], [2.224, 6.88, 1.891], [1.643, 0.743, 11.01], [2.012, 4.194, 0.032], [2.715, 4.208, 9.099], [3.203, 9.278, 3.402], [9.324, 7.727, 8.059], [11.268, 8.157, 3.344], [3.847, 0.723, 7.465], [6.646, 3.369, 7.113], [8.972, 2.516, 2.647], [7.122, 0.05, 6.51], [0.39, 8.419, 10.631], [3.162, 3.532, 3.122], [10.913, 5.861, 0.887], [5.008, 4.955, 8.425], [5.843, 7.368, 4.543], [3.602, 10.013, 6.401], [6.872, 10.401, 10.331], [10.839, 5.014, 3.605], [10.012, 3.821, 6.962], [1.947, 0.635, 4.173], [0.413, 0.84, 7.288], [9.715, 10.035, 7.757], [2.166, 1.722, 8.744], [5.963, 10.386, 3.649]]}}, "run_times": ["melt and quenches on learned NEPs in LAMMPS, and an anneal on PET-MAD-S 1.6, 6 runs (100 atoms): 2,309 to 2,475 s each on 4 vCPUs (Intel Xeon).", "r²SCAN+rVV10 relaxation in VASP, 6 runs (100 atoms): 365 to 1,337 s each on 16 vCPUs (AMD EPYC, Intel Xeon).", "r²SCAN response to a field in VASP, with no result, 2 runs: 38 to 41 s each on 16 vCPUs (Intel Xeon).", "r²SCAN+rVV10 elastic constants in VASP, 5 runs (100 atoms): 676 to 916 s each on 16 vCPUs (AMD EPYC, Intel Xeon).", "HSE06 levels in VASP, 4 runs (100 atoms): 92 to 646 s each on 16 vCPUs (AMD EPYC, Intel Xeon).", "r²SCAN optical spectrum in VASP, 4 runs (100 atoms): 256 to 486 s each on 16 vCPUs (AMD EPYC, Intel Xeon).", "r²SCAN response to a field in VASP, 2 runs (100 atoms): 691 to 2,301 s each on 16 vCPUs (AMD EPYC, Intel Xeon).", "r²SCAN+rVV10 force constants in VASP, 2 runs (100 atoms): 611 to 873 s each on 16 vCPUs (AMD EPYC)."]}